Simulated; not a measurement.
{"formula": "Cu2ZnGeSe2S2", "space_group": "Pmn2_1", "property": "point defect", "of": {"defect": "Al on Zn's site"}, "method": {"name": "r²SCAN supercell at one k-point, searched from several starting structures in PBEsol, corrected for its size, and set against HSE06's band edges", "program": "VASP 6.6.1, with our DFT code for the band edges and the permittivity, and pydefect 0.10.1 for the correction"}, "notes": ["Charges from +1 to −1 were calculated, in a supercell of 64 atoms whose images lie 12.0 Å apart. There, at one mean-value k-point, away from Γ, VASP relaxed eleven defect structures with PBEsol, and then, with r²SCAN, the best at each charge that the defect held. A relaxation stops, often at its first step in the second functional, once it is predicted to gain under 4 meV more in the first or 8 meV in the second, and that gain is counted. One that runs out of steps may have up to 50 meV left. The size correction (after Kumagai and Oba) uses a static permittivity of 10.4 to 11.2 by axis.", "Only the nearest neighbours are listed, so longer bonds may be left out.", "The remaining notes are on the crystal's structure and ground state.", "r²SCAN puts Cu's and Ag's filled d levels too high, so such a compound's gap is typically 0.6 to 1.1 eV too narrow, and can close."], "caution": "Some of these results are doubtful; see the notes after them.", "values": {"host_band_gap_eV": 1.45, "stable_charges": [1], "further_charges_may_be_stable": true, "transition_levels": [], "formation_energy_with_fermi_level_at_valence_band_top_eV": {"+1": 0.02}, "formation_energy_with_fermi_level_in_mid_gap_eV": 0.75, "growth_for_these_energies": {"favours_the_defect": "most", "chemical_potentials_from_elements_at_0_K_eV": {"Al": -2.24, "Zn": -1.25}, "in_equilibrium_with": ["the phases into which the crystal would decompose, in its place", "elemental Ge", "solid GeSe₂ from the Materials Project", "solid ZnS from the Materials Project", "solid Cu₅Ge₂Se₇ (structure by analogy)", "solid Cu₂ZnGeS₄ from our own calculations", "solid CuAlS₂ from the Materials Project"]}}, "structure": {"cell": {"a": 7.672, "b": 6.646, "c": 6.309}, "sites": [["Cu", "4b", 0.249, 0.1895, 0], ["Zn", "2a", 0, 0.3541, 0.485], ["Ge", "2a", 0, 0.6616, 0.9889], ["Se", "4b", 0.2479, 0.8385, 0.1195], ["S", "2a", 0, 0.3431, 0.1126], ["S", "2a", 0, 0.6768, 0.6288]], "relaxed_in": "r²SCAN", "starting_structure": "a calculated one from the Materials Project"}, "ground_state": {"method": "r²SCAN", "program": "our DFT code", "energy_above_hull_meV_per_atom": 7, "magnetic_order": "none"}, "notes_on_the_results": {"notes": ["Aligned by the mean electrostatic potential, HSE06's valence-band top lies 0.63 eV below r²SCAN's, and its conduction-band bottom 0.19 eV above r²SCAN's, whose gap is 0.64 eV with the supercell's settings. Unless it is said below, a deep level stays put while those edges move, so its depth changes by that edge's shift.", "At a charge of +1, it has 2 S at 2.27 to 2.30 Å and 2 Se at 2.41 Å, where Zn had 2 S at 2.34 Å and 2 Se at 2.47 Å. At a charge of −1, it has 2 S at 2.20 to 2.28 Å and 2 Se at 2.45 Å, where Zn had 2 S at 2.34 Å and 2 Se at 2.47 Å, and one S atom has moved 1.0 Å off its site.", "These energies put the crystal 7 meV per atom above its competing phases of other formulas, which is within the functional's error, so it is taken as level with them, which narrows the chemical potentials' range or fixes them.", "At a charge of −1 the extra electrons spread widely from each of the search's usual starting structures that settled in PBEsol, whose conduction band lies too low. So four distorted starting structures were relaxed again at a k-point where that band lies 0.52 eV higher. The lowest structure that kept those electrons localised was relaxed in r²SCAN at the usual k-point, and kept them there too.", "At a charge of −1, but for the move of the conduction-band bottom to HSE06's, electrons are bound hardly more deeply than in the perfect crystal, if at all, and may lie on the host. So that charge isn't counted. Whether a charge more negative than +1 is stable isn't known, since that turns on an energy that this method can't give.", "These numbers aren't settled, and are only for information. With the Fermi level at the valence-band top, the formation energy came out at 2.82 eV at a charge of −1. Counted from the valence-band top, the runs put the level (+1/−1) at 1.40 eV.", "The remaining notes are on the crystal's structure and ground state.", "Learned potentials relaxed some other structures of this formula and put them higher, and DFT didn't calculate them, so one may still be lower."], "on_the_method": {"known_error": "Twenty donors' levels were 0.15 eV from measured ones on average, but the seven deeper than 0.1 eV were 0.4 off and the worst 1.4; formation energies were 0.5 eV off for Schottky and Frenkel pairs, nearly all in halides, and a like calculation of neutral oxygen vacancies was 0.8 eV off."}}, "run_times": {"this_property": ["Our DFT code, r²SCAN single point (16 atoms, 36 k-points): 24 s on 4 vCPUs (Intel Xeon Platinum 8488C).", "Our DFT code, HSE06 single point (16 atoms, 54 k-points): 2.1 min on 16 vCPUs (Intel Xeon).", "Our DFT code, r²SCAN single point with band energies (16 atoms, 64 k-points, bands at 4 k-points): 47 s on 4 vCPUs (Intel Xeon Platinum 8259CL).", "Our DFT code, r²SCAN DFPT Γ-point phonons, permittivity and Born charges with their ground state (16 atoms, 120 k-points, further k-points of its own for the field's response): 3.0 min on 16 vCPUs (AMD EPYC).", "pydefect, finite-size charge corrections, 11 runs: 2 to 3 s each on 4 vCPUs (AMD EPYC), summing to 28 s.", "Its runs, timed or not, include those on the perfect crystal, and any on an element, but not those behind its hull of competing phases."]}}